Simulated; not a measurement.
{"formula": "CsRbCa2As2", "space_group": "P4mm", "property": "effective masses", "method": {"name": "r²SCAN+rVV10 without spin–orbit coupling or phonons, as the bare bands' conductivity masses, averaged over each edge's carriers at 300 K", "program": "The DFT code and BoltzTraP2 26.3.1", "known_error": "In our tests against HSE06 with spin–orbit coupling, r²SCAN's mean masses were 8% off for the electrons of 12 semiconductors and 13% off for the holes of nine, which were mostly too light."}, "notes": ["A carrier's mass is the harmonic mean over directions.", "The distance to the next band is the least at one k-point, among the states within 0.1 eV of the edge.", "The remaining notes are on the crystal's structure and ground state.", "The gap in r²SCAN+rVV10 is typically 20 to 30% too narrow, by our tests."], "structure": {"cell": {"a": 5.133, "c": 8.06}, "sites": [["Cs", "1a", 0, 0, 0], ["Rb", "1b", 0.5, 0.5, 0.2537], ["Ca", "2c", 0.5, 0, 0.6255], ["As", "1a", 0, 0, 0.4443], ["As", "1b", 0.5, 0.5, 0.8082]], "relaxed_in": "r²SCAN+rVV10", "starting_structure": "a calculated one from the Open Quantum Materials Database"}, "values": {"electron_mass_mₑ": 0.27, "electron_masses_by_direction_mₑ": {"in the ab plane": 0.24, "along c": 0.33}, "electron_density_of_states_mass_mₑ": 0.26, "effective_density_of_conduction_states_at_300_K_per_cm3": 3.4e+18, "conduction_bottom_at": "Γ", "distance_to_the_next_conduction_band_eV": 0.31, "hole_mass_mₑ": 1.3, "hole_masses_by_direction_mₑ": {"in the ab plane": 3.2, "along c": 0.6}, "hole_density_of_states_mass_mₑ": 1.5, "effective_density_of_valence_states_at_300_K_per_cm3": 4.8e+19, "valence_top_at": "M", "distance_to_the_next_valence_band_eV": 0.12}, "ground_state": {"method": "r²SCAN+rVV10", "program": "dft", "energy_above_hull_meV_per_atom": 4, "magnetic_order": "none"}, "run_times": {"this_property": ["r²SCAN+rVV10 single point with band energies, 2 runs (6 atoms, 75 k-points): 10 s (bands at 39 k-points) and 12 s (bands at 69 k-points) on 4 vCPUs (AMD EPYC).", "r²SCAN+rVV10 single point with band energies, 4 runs (6 atoms, 75 k-points): from 7 s (bands at 167 k-points) to 10 s (bands at 320 k-points) on 16 vCPUs (AMD EPYC), summing to 33 s.", "BoltzTraP2, band interpolation and Boltzmann transport (6 atoms, 6 bands, 398 irreducible k-points): 12 s on 4 vCPUs (Intel Xeon).", "Together these used 11 vCPU-minutes."]}}